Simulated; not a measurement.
{"formula": "ScMo2AlC2", "space_group": "P6_3/mmc", "property": "electric field gradients and quadrupole couplings", "method": {"name": "r²SCAN", "program": "dft", "known_error": "In our tests on 74 crystals, 83 quadrupole couplings of various elements lay typically 10% from the measured ones, and within 25% four times in five, though small ones can be far off."}, "notes": ["The gradients are for atoms at rest. Vzz is the tensor's principal value of largest size. A coupling is the size of eQVzz/h, for the isotope's tabulated quadrupole moment Q (Stone, IAEA, INDC(NDS)-0833, 2021)."], "caution": "Some of these results are doubtful; see the notes after them.", "structure": {"cell": {"a": 3.04, "c": 19.079}, "sites": [["Sc", "2a", 0, 0, 0], ["Mo", "4f", "1/3", "2/3", 0.1377], ["Al", "2b", 0, 0, 0.25], ["C", "4f", "1/3", "2/3", 0.5759]], "relaxed_in": "r²SCAN", "starting_structure": "a calculated one from the Open Quantum Materials Database"}, "values": {"sites": {"Sc": {"Vzz_1e21_V_per_m2": 0.73, "asymmetry": 0.0, "isotope": "45Sc", "quadrupole_coupling_size_MHz": 3.87, "highest_NQR_line_MHz": 0.829}, "Mo": {"Vzz_1e21_V_per_m2": 0.52, "asymmetry": 0.0, "isotope": "95Mo", "quadrupole_coupling_size_MHz": 0.278, "highest_NQR_line_MHz": 0.083}, "Al": {"Vzz_1e21_V_per_m2": -3.77, "asymmetry": 0.0, "Vzz_axis": "along c", "isotope": "27Al", "quadrupole_coupling_size_MHz": 13.4, "highest_NQR_line_MHz": 4.01}, "C": {"Vzz_1e21_V_per_m2": -0.63, "asymmetry": 0.0}}}, "ground_state": {"method": "r²SCAN", "program": "dft", "energy_above_hull_meV_per_atom": 3, "magnetic_order": "none"}, "notes_on_the_results": {"notes": ["By Löwdin's projections, Al's p orbital along the axis of Vzz holds 0.92 electrons, and the two across it 0.66 each on average. These counts move charge from anions to cations, so they compare only between sites with like neighbours, and to about 0.03 electron. In our tests such counts followed large changes of a gradient, but not always those of about 10%.", "At Sc, Mo and C, a coarser mesh of k-points may change the gradient by up to a quarter, or by 0.04 × 10²¹ V/m² where it is small."]}, "run_times": {"this_property": ["r²SCAN single point with electric field gradients (12 atoms, 1,764 k-points): 8 s on 16 vCPUs (AMD EPYC).", "r²SCAN single point with electric field gradients (12 atoms, 768 k-points): 11 s on 4 vCPUs (AMD EPYC).", "r²SCAN single point (12 atoms, 768 k-points): 15 s on 4 vCPUs (AMD EPYC).", "Together these used 3.9 vCPU-minutes."]}}